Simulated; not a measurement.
{"formula": "Cs3Cu2SnBr9", "space_group": "P-3m1", "property": "Bader charges", "method": {"name": "r²SCAN+rVV10, with Bader's analysis of the density", "program": "our DFT code", "known_error": "In our tests on over 100 crystals, our DFT code's and VASP's mean charges of an element differed by 0.01 e in the median, and by about 0.3 e at most, in perchlorates, where our DFT code's match a calculation with all the electrons."}, "notes": ["A Bader charge is not an oxidation state: in a salt it's usually smaller, and in an alloy it also counts how the atoms share the space.", "Our own script averages the atoms' charges, and gives any maximum of the density on a bond between two like atoms of a non-metal or metalloid to those atoms.", "Electrons between the atoms, as in an electride, count as an atom's unless the density has a maximum there.", "The values leave out spin–orbit coupling.", "The remaining notes are on the crystal's structure and ground state.", "r²SCAN binds monovalent Cu in halides too weakly against divalent Cu and the metal, by 0.3 to 0.5 eV for each Cu atom in our tests against measurement. So it makes the real CuCl, CuBr and CuI unstable, and halides with less Cu too stable.", "Without a U, r²SCAN+rVV10 can turn an insulating oxide or halide with moments into a metal.", "r²SCAN+rVV10 can give a metal moments that are too large, or that the real one lacks, and can choose the wrong order."], "caution": "The crystal's structure or ground state is in some doubt; see the notes after the results.", "structure": {"cell": {"a": 7.514, "c": 9.227}, "sites": [["Cs", "1a", 0, 0, 0], ["Cs", "2d", "1/3", "2/3", 0.3246], ["Cu", "2d", "1/3", "2/3", 0.8571], ["Sn", "1b", 0, 0, 0.5], ["Br", "3e", 0.5, 0, 0], ["Br", "6i", 0.1716, 0.8284, 0.6707]], "relaxed_in": "r²SCAN+rVV10", "starting_structure": "a calculated one from the Alexandria database"}, "values": {"mean_charges_e": {"Cs": 0.85, "Cu": 0.72, "Sn": 1.46, "Br": -0.6}, "mean_basin_volumes_Å3": {"Cs": 35.8, "Cu": 12.6, "Sn": 17.5, "Br": 33.5}}, "ground_state": {"method": "r²SCAN+rVV10", "program": "our DFT code", "energy_above_hull_meV_per_atom": 30, "magnetic_order": "ferromagnetic", "kind_of_order_is_decided_in_this_method": false}, "notes_on_the_results": {"notes": ["The remaining notes are on the crystal's structure and ground state.", "The magnetic order is undecided, since the lowest states are too close to rank with confidence.", "The ground state's Fermi level lies about 1.2 eV below a gap of about 0.9 eV, with 2 holes between them for every 15 atoms."]}, "run_times": {"this_property": ["Our DFT code, r²SCAN+rVV10 single point with Bader charges (15 atoms, 288 k-points, spin-polarised): 68 s on 16 vCPUs (Intel Xeon)."]}}